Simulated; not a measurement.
{"formula": "Sr6Pt2In", "space_group": "Immm", "property": "Bader charges", "method": {"name": "r²SCAN, with Bader's analysis of the density", "program": "our DFT code", "known_error": "In our tests on over 100 crystals, our DFT code's and VASP's mean charges of an element differed by 0.01 e in the median, and by about 0.3 e at most, in perchlorates, where our DFT code's match a calculation with all the electrons."}, "notes": ["Sites are numbered by element in the order of the structure's list, and are given only where an element's atoms differ by 0.05 e or more.", "A Bader charge is not an oxidation state: in a salt it's usually smaller, and in an alloy it also counts how the atoms share the space.", "Our own script averages the atoms' charges, and gives any maximum of the density on a bond between two like atoms of a non-metal or metalloid to those atoms.", "Electrons between the atoms, as in an electride, count as an atom's unless the density has a maximum there.", "The values leave out spin–orbit coupling.", "The remaining notes are on the crystal's structure and ground state.", "r²SCAN can give a metal moments that are too large, or that the real one lacks, and can choose the wrong order."], "values": {"mean_charges_e": {"Sr": 1.12, "Pt": -2.05, "In": -2.16}, "charges_of_unlike_sites_e": {"Sr1": 1.04, "Sr2": 1.13, "Sr3": 1.19, "In1": -2.62, "In2": -1.69}, "mean_basin_volumes_Å3": {"Sr": 25.7, "Pt": 42.7, "In": 62.3}, "electrons_outside_the_atoms_per_formula_unit": 0.46}, "structure": {"cell": {"a": 10.203, "b": 10.564, "c": 11.57}, "sites": [["Sr", "8l", 0, 0.3067, 0.2422], ["Sr", "8m", 0.1774, 0, 0.1587], ["Sr", "8n", 0.2908, 0.3244, 0], ["Pt", "4g", 0, 0.192, 0], ["Pt", "4i", 0, 0, 0.3744], ["In", "2b", 0, 0.5, 0.5], ["In", "2d", 0.5, 0, 0.5]], "relaxed_in": "r²SCAN", "starting_structure": "a calculated one from the Alexandria database"}, "ground_state": {"method": "r²SCAN", "program": "our DFT code", "energy_above_hull_meV_per_atom": 51, "magnetic_order": "ferromagnetic"}, "notes_on_the_results": {"notes": ["The density has maxima away from the nuclei, whose 0.46 electrons per formula unit belong to no atom.", "The basins leave out 3% of the cell, where the density is under 0.001 electrons per bohr³ or belongs to no atom."]}, "run_times": {"this_property": ["Our DFT code, r²SCAN single point with Bader charges, 2 runs (18 atoms, 192 k-points, spin-polarised): 2.3 to 4.3 min each on 16 vCPUs (Intel Xeon)."]}}